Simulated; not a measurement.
{"film": "NiSi2", "face": "NiSi₂(111)", "precursor": "Ni(CH2CHCH2)2", "co_reactants": ["Si3H8"], "about": "A calculated cycle of thermal atomic layer deposition (ALD), in growth on one face of the film itself, so it says nothing of nucleation on another material. Its values are calculated, and use a measurement only where they say so. The precursor and the process may never have been tried, and volatility wasn't calculated. * marks an adsorbed species, (g) a gas and (s) a solid. Formulas show which atoms are joined, and no multiple bonds.", "caveat": "In rev-vdW-DF2's tests of this slab with Cl, CO and an adatom, a finer k-mesh than the energies' moved an energy of adsorption by up to 0.02 eV (2.5%), a wider cell (where the site was the same) by 0.009 eV (1.1%), and more held layers by 0.01 eV (1.2%), where the percentages are of those energies' mean size.", "series": ["Thermal ALD on NiSi₂(111) with Si3H8, in which the metal's precursor changes", "Thermal ALD on NiSi₂(111) from Ni(CH2CHCH2)2, in which the co-reactant changes", "Thermal ALD from Ni(CH2CHCH2)2 and Si3H8, in which the film or its face changes"], "conditions": "Ni(CH2CHCH2)2 at 10 Pa for 2 s, then Si3H8 at 100 Pa for 10 s, each followed by 5 s in vacuum.", "method": {"slab": "The slab was cut from the crystal at rev-vdW-DF2's lattice (a = 5.437 Å), and is 10.9 Å thick, with its lowest 50% of atoms held and Si outermost. In rev-vdW-DF2 it had the lowest surface energy of 18 endings of 9 low-index faces that aren't polar, each in its smallest cell, at chemical potentials midway between those of the film's equilibria with its two neighbouring solids.", "dft": "Plane-wave PAW DFT in our DFT code. Each adsorbed fragment and each step was calculated alone on a slab about 11 to 14 Å wide. Learned potentials proposed poses and paths, and rev-vdW-DF2 gave the structures and the adsorbates' harmonic vibrations. r²SCAN+rVV10, optB88-vdW and RPBE are single points on those. optB88-vdW is close kin to rev-vdW-DF2, so their agreement shows little. RPBE has no dispersion, and can leave a molecule unbound on those structures, which acts as a false barrier to its landing, so its kinetics means little for bulky precursors.", "network": "The steps were listed by rule: the loss of each ligand, the scissions of small fragments, chosen transfers of H and of ligands, and the ways to volatile products. A step outside that list may be faster. A metal complex or silane that any of our cycles doses is taken only in the pose in which it lands, even where a step makes it on the face. Some have a form that is lower by 0.2 to about 2 eV, so such a step can be far too slow. A larger ligand breaks down only by the one or two routes that a rough search with the learned potential PET-MAD found easiest, and takes H in one order. That choice matters: for one Ru precursor, adding other cycles' carbon fragments cut the growth 7 to 600 times, and the precursor's own deposition thousands of times.", "rates": "Harmonic transition-state theory, on the adsorbates' own modes less a saddle's lowest, with those under 50 cm⁻¹ raised to that, and ideal gases with their full entropy. There's no tunnelling, and equivalent paths count once. Diffusion and a molecule's landing in its adsorbed state are assumed to have no barrier. An atom joins or leaves a solid, with no barrier, as a bare adatom. On a flat face a lone one usually lies well above the solid, so the last ligand may leave more easily at a real step or island. A metal atom can also do so with one of the face's O, as at a kink, and in a further run with one halogen. Either can give etching, which may or may not be real. Where DFT's layers of a compound film's own elements, or of Al or Zn, gather into islands, atoms also pass straight between those and the solids, which can speed etching as well as growth, though a step's values are a lone adatom's. Other atoms first have to leave theirs.", "simulation": "Our own mean-field rate equations, with 15 sites a nm² and nothing fitted to measurements, ran from the clean face for up to 100 cycles. Residues can go on building up for thousands, so even a growth that isn't marked as still changing may later fall, or stop. By-products never return, one with a metal, Si or B but no C or H leaves no faster than its vapour pressure in that functional allows (where it isn't also a reactant, and the calculated solids and 100 Pa of O2 can make it up; RPBE's is often many powers of ten above the others', and can give false etching), and the face keeps its structure. In a cycle, residues stay on top and block the face, and a solid that their chemical potentials favour is only noted. The precursor was also run by itself, on the steps that all its cycles on this face share, and once more with its metal's carbides, nitrides, oxides and phosphides free to grow and one atomic layer of the film within reach. Any carbon of its own can also become graphite, with no barrier, in a third such run, and in no other. In those three its own O, and its N except on a nitride, are crowded as its other fragments are. No other solid has a surface of its own, so the model can miss the growth of an oxide that ends a real window. The cycles ended sooner only where they repeated exactly, or were very slow to integrate. Any others are marked as still changing if their deposit varied by over 5% plus 0.005 atoms a nm² in the last 30, unless they swing. A swing's mean can depend on the time steps. The metal and each calculated compound of the film's two elements can grow, with no barrier to nucleation or to mixing, though a bare metal atom reaches a compound only through its pure solid, and one atomic layer of the earlier film can react in each cycle, or in the whole of a reactant's run by itself. Many windows rest on that depth. Si or B that nothing takes up stays adsorbed, so its dose limits itself by assumption. Bare foreign adatoms that are under 1e-20 a site name no solid, unless the face also holds islands of them, or bare carbon chains.", "crowding": "A fragment's binding weakens as in DFT's layers of it, or of one with the same two or more atoms other than H, and steeply beyond the densest, which a small cell can make too sharp for a large ligand. Any other, and NH3, is raised by the layer's spreading pressure times its van der Waals footprint, and if it's volatile by at most its binding. Any attraction in DFT's layers is left out, unless single atoms gather into islands. A gas with a calculated vapour pressure counts as volatile above 1e-4 Pa, a sharp switch that can itself start or stop the growth. Only this cycle's own layers lend their curves, so another cycle on this face may crowd the same fragment differently. A molecule that may lie on top of the layer takes almost no room, so one that evaporates slowly can pile up past a layer. A metal complex's saddle is raised as its reactants are, and any other by the mean of its two sides. There are no hydrogen bonds between unlike species, so NH3 and H2O are hindered too much. In 5678 of our rev-vdW-DF2 calculations of a fragment or a saddle in a layer of another, made after this rule was chosen, the mean rise was 0.52 eV, and 0.80 eV by this rule, whose mean error was 0.50 eV (77% of the rises' mean size). 40% of those layers were of O, CO, Cl or F, and 75% on pure metals. A full layer can jam, since a step's products need their whole size in it, which can give a false lack of growth. Growth can be very sensitive to those sizes: making one residue 7% smaller cut one cycle's a hundredfold, and giving fragments that differ only in H their own sizes, in place of one, moved some onsets by over 200 K, in several functionals alike. The model also assumes that H crowds only H, that bare metal atoms crowd only each other, that a co-reactant's own O, N, halogen, Si, B, Al or Zn species crowd only each other (but for O beside a halide or oxide precursor), and that all the rest crowd each other. In DFT's layers those groups do crowd each other. The assumption stands in for a real layer's defects and for reactions on top of it, so the groups' amounts can add up to more than a real face holds. One further run has a single group. Where a layer was calculated in two cells, and its lone fragment binds more strongly in the wider one than in the narrower, that gain is left out, as is any smaller repulsion."}, "checks_against_measurements": ["This model missed our pass mark against published processes (70% of each outcome right, and temperatures within 50 K, better than guessing their median and 75% in order). So did an earlier version, whose cases guided its changes. It ran at its own doses, on flat faces, and is fitted to no case, but wasn't built blind to any. Growth counted, self-limited or not, at any temperature that the paper tried, unless one foreign solid stayed favoured. The figures are rev-vdW-DF2's. Its new cases are too few for a pass. Of 6 processes that grew the metal, it grew it in 3, but all of those are just old cases with one more dose. In 6 that grew an oxide or a nitride, it grew no metal, but nothing else either. For 7 precursors, its temperatures of decomposition were a mean 219 K from the published ones (42% of the absolute temperature; +162 K with its sign), or 120 K (23%; +40 K) if their carbon can become graphite, against 85 K for guessing their median. Many of the published ones are only upper bounds, and one is disputed. On the old cases, which are no test of the changes, it grew the metal in 19 of the 24 that did (RPBE in 4, and rev-vdW-DF2 in 2 if every adsorbate crowds every other), and wrongly in 3 of the 11 that didn't. It was off by 78 K (16%; +58 K) in 18 lowest reported temperatures of growth, against 47 K for guessing, and by 267 K (50%; +255 K) in 8 of decomposition, or 126 K (24%; +37 K) with graphite, against 86 K. Temperatures outside 50 to 650 °C count as those ends, and without graphite 9 of the 15 precursors didn't decompose below 650 °C. Most of the processes that grew the metal burn the ligands of Ru, Rh or Ir, and none confirms the model's growth from a chloride, or of a silicide or an aluminide.", "Against the tabulated enthalpies of 26 whole reactions of 12 precursors (halides, carbonyls and RuO₄), for each molecule of precursor, the mean absolute error was 1.57 eV (47% of the mean size) in rev-vdW-DF2, 1.59 (47%) in r²SCAN+rVV10, 1.94 (57%) in optB88-vdW and 1.76 (52%) in RPBE. Every one was too far uphill in every method, so the methods' spread doesn't show this error. VASP repeated three of them in all but RPBE, and was a further 0.05 to 0.36 eV uphill (2% to 13% of the error). In rev-vdW-DF2, 93 differences between them of over 0.3 eV (5.1 on average) were 15% off, and 95% had the right sign. So rev-vdW-DF2 missed our pass mark (0.5 eV and 15%). For 3 that burn two precursors' ligands, the mean absolute error was 5.53 eV (8.9% of the mean size) in rev-vdW-DF2, 4.46 (7.1%) in r²SCAN+rVV10, 5.67 (9.1%) in optB88-vdW and 4.88 (7.8%) in RPBE. So rev-vdW-DF2 missed our pass mark (the same).", "Against 15 barriers of small molecules on Ru, Rh, Ir and NiAl, derived from measurements (three are those of functionals that match molecular beams, one of them RPBE), the mean absolute error was 0.41 eV (46% of the mean size) in rev-vdW-DF2, 0.50 (55%) in r²SCAN+rVV10, 0.35 (39%) in optB88-vdW and 0.16 (18%) in RPBE. On average rev-vdW-DF2 put the 7 from the gas 0.56 eV (77%) too low, the 5 splittings on the surface 0.29 eV (31%) too low and the 3 recombinations 0.28 eV (22%) too high. In rev-vdW-DF2, 29 differences between them of over 0.2 eV (0.87 on average) were 58% off, and 86% had the right sign. So rev-vdW-DF2 missed our pass mark (0.2 eV and 25%, with differences under 50% off and 85% right in sign). RPBE met it. Trends between faces are barely tested. No measured case had a halogen, a precursor or a large ligand, or was on Mo or a silicide.", "Against 9 binding energies of H, O and small molecules on Ru, Rh and Ir, derived from measurements, the mean absolute error was 0.33 eV (29% of the mean size) in rev-vdW-DF2, 0.49 (43%) in r²SCAN+rVV10, 0.33 (29%) in optB88-vdW and 0.29 (25%) in RPBE. In rev-vdW-DF2, all of them were too strong. RPBE's error is mostly that of NH₃ and two alkanes, which it binds too weakly or not at all. In rev-vdW-DF2, 7 differences between them of over 0.2 eV (0.61 on average) were 25% off, and 100% had the right sign. So rev-vdW-DF2 missed our pass mark (0.2 eV and 25%, with differences under 50% off and 85% right in sign). Trends between faces are barely tested. No measured case had a halogen, a precursor or a large ligand, or was on Mo or a compound."], "this_network": {"fragments": 46, "steps": {"with a saddle": 65, "with no saddle on their lowest proposed path": 3}, "layers": 11}, "how_steps_are_given": "Each functional's list is the reaction energy and the barrier (electronic, in eV), and log10 of the rate constant per second at 200, 300 and 400 °C. All are for the bare face, and count from reactants that lie apart, so crowding changes them. A rate is the constant times each reactant's coverage, and a landing's is for one site at its dose's pressure. The bonds and the prefactor are rev-vdW-DF2's, and the prefactor goes with the electronic barrier at 300 °C. The lists of fastest steps rank only scissions, chosen transfers and desorption, and not additions or most other reverse steps, which may be faster.", "cycle": {"simulation": "rev-vdW-DF2's at 150 °C", "outcome": "self-limited growth; a dose converts or removes nearly all of the main solid within reach, so the amounts may depend on that assumed depth", "its last cycle's balance for each Ni atom, to two figures, without traces but with side reactions, which an endless supply of gas can make huge": "Ni(CH2CHCH2)2(g) + 0.67 Si3H8(g) → NiSi2(s) + 1.4 CH3CHCH2(g) + 0.65 CH2CCH2(g) + 2.3 H2(g)", "route": "One closed route along that cycle's net flows, for one unit of NiSi2. Others run beside it, so its net reaction needn't be the balance.", "net": {"reaction": "Ni(CH2CHCH2)2(g) + 2/3 Si3H8(g) → NiSi2(s) + 2 CH3CHCH2(g) + 5/3 H2(g)", "electronic energy, and free energy at 200, 300 and 400 °C with each gas at 1 bar, in eV": {"rev-vdW-DF2": [-3.19, -4.23, -4.46, -4.69], "r²SCAN+rVV10": [-3.29, -4.33, -4.56, -4.79], "optB88-vdW": [-2.91, -3.95, -4.18, -4.41], "RPBE": [-2.77, -3.81, -4.04, -4.27]}, "agreement": "The functionals agree on the sign at 300 °C, where they differ by up to 0.52 eV, or 12% of its mean size.", "by_other_methods": {"about": "Enthalpy at 298 K, partly from measurement. The gases and the solid's free atoms are in each method, in Gaussians, with rev-vdW-DF2's vibrations. The atoms condense by their elements' measured enthalpies of sublimation (CRC Handbook, 2000), and a compound forms from its elements in rev-vdW-DF2. It has no spin–orbit coupling, whose lowering of a heavy atom would put deposition further downhill. No rate or simulation uses it. Against the tabulated enthalpies of 12 reductions of gaseous halides and oxides by H₂, the mean absolute error was 0.46 eV (20% of the mean size) in ωB97M-V, 0.55 (23%) in ωB97M(2) and 0.35 (15%) in CCSD(T). So ωB97M-V missed our pass mark (0.5 eV and 15%). On the 26 reactions by which the slabs' methods were checked, the mean absolute error was 0.72 eV (21% of the mean size) in ωB97M-V, 0.85 (25%) in ωB97M(2) and 0.32 (9.4%) in CCSD(T). On the 3 that burn ligands, the mean absolute error was 1.68 eV (2.7% of the mean size) in ωB97M-V, 1.68 (2.7%) in ωB97M(2) and 0.32 (2.1%) in CCSD(T) (on the 1 that gave a value). No scored case had Rh or Ir. The double hybrid ωB97M(2) can break down on Ni and Co complexes: it gives 4.0 eV for Ni(CO)4 → Ni + 4 CO, over twice CCSD(T)'s 1.9. No scored case had Co.", "enthalpy_at_25_°C_eV": {"CCSD(T)": -3.19, "ωB97M-V": -3.86, "ωB97M(2)": -2.15}}}, "doses": [{"dose": "Ni(CH2CHCH2)2", "sum": "Ni(CH2CHCH2)2(g) + Si* + 2 H* → NiSi(s) + 2 CH3CHCH2(g)", "steps": [{"step": "Ni(CH2CHCH2)2(g) → Ni(CH2CHCH2)2*", "rev-vdW-DF2": [-2.9, 0.0, 3.8, 3.8, 3.8], "r²SCAN+rVV10": [-3.17, 0.0, 3.8, 3.8, 3.8], "optB88-vdW": [-2.99, 0.0, 3.8, 3.8, 3.8], "RPBE": [-1.52, 0.0, 3.8, 3.8, 3.8]}, {"step": "Ni(CH2CHCH2)2* → Ni(CH2CHCH2)* + CH2CHCH2*", "rev-vdW-DF2": [-0.58, 0.17, 11.3, 11.7, 11.9], "r²SCAN+rVV10": [-0.65, 0.15, 11.5, 11.8, 12.1], "optB88-vdW": [-0.49, 0.15, 11.5, 11.8, 12.0], "RPBE": [-0.61, 0.08, 12.3, 12.5, 12.6], "bonds_at_the_saddle": "Ni–C 2.82 Å", "log10_prefactor": 13.1}, {"step": "Ni(CH2CHCH2)* → Ni* + CH2CHCH2*", "rev-vdW-DF2": [0.27, 0.88, 3.4, 5.0, 6.1], "r²SCAN+rVV10": [0.3, 0.98, 2.3, 4.1, 5.4], "optB88-vdW": [0.24, 0.82, 4.0, 5.5, 6.5], "RPBE": [0.3, 0.82, 4.0, 5.5, 6.5], "bonds_at_the_saddle": "Ni–C 2.02 Å", "log10_prefactor": 12.7}, {"step": "CH2CHCH2* + H* → CH3CHCH2*", "times": "2", "rev-vdW-DF2": [-0.15, 0.72, 6.9, 8.2, 9.1], "r²SCAN+rVV10": [-0.06, 0.79, 6.1, 7.6, 8.6], "optB88-vdW": [-0.13, 0.76, 6.4, 7.8, 8.8], "RPBE": [-0.24, 0.59, 8.2, 9.3, 10.0], "bonds_at_the_saddle": "C–H 1.38 Å", "log10_prefactor": 14.5}, {"step": "CH3CHCH2* → CH3CHCH2(g)", "times": "2", "rev-vdW-DF2": [1.07, 1.07, 7.2, 9.0, 10.3], "r²SCAN+rVV10": [1.23, 1.23, 5.4, 7.6, 9.1], "optB88-vdW": [1.1, 1.1, 6.8, 8.7, 10.1], "RPBE": [0.33, 0.33, 13.0, 13.1, 13.1], "log10_prefactor": 18.4}, {"step": "Ni* → Ni(s)", "reaction_energy_eV": {"rev-vdW-DF2": 0.28, "r²SCAN+rVV10": 0.28, "optB88-vdW": 0.23, "RPBE": 0.4}}, {"step": "1/2 Ni(s) + Si* → 1/2 NiSi2(s)", "times": "2", "reaction_energy_eV": {"rev-vdW-DF2": -0.59, "r²SCAN+rVV10": -0.73, "optB88-vdW": -0.47, "RPBE": -0.49}}, {"step": "NiSi2(s) → NiSi(s) + Si*", "reaction_energy_eV": {"rev-vdW-DF2": 0.1, "r²SCAN+rVV10": 0.3, "optB88-vdW": -0.01, "RPBE": 0.04}}]}, {"dose": "Si3H8", "sum": "NiSi(s) + 2/3 Si3H8(g) → NiSi2(s) + 5/3 H2(g) + Si* + 2 H*", "steps": [{"step": "Si3H8(g) → Si3H8*", "times": "2/3", "rev-vdW-DF2": [-0.53, 0.0, 4.9, 4.9, 4.8], "r²SCAN+rVV10": [-0.51, 0.0, 4.9, 4.9, 4.8], "optB88-vdW": [-0.64, 0.0, 4.9, 4.9, 4.8], "RPBE": [0.29, 0.29, -2.3, -1.5, -1.0]}, {"step": "Si3H8* → SiH3SiHSiH3* + H*", "times": "2/3", "rev-vdW-DF2": [-0.76, 0.5, 7.9, 8.7, 9.3], "r²SCAN+rVV10": [-0.99, 0.52, 7.7, 8.5, 9.1], "optB88-vdW": [-0.74, 0.55, 7.4, 8.3, 8.9], "RPBE": [-0.73, 0.6, 6.8, 7.8, 8.5], "bonds_at_the_saddle": "Si–H 1.73 Å", "log10_prefactor": 13.1}, {"step": "SiH3SiHSiH3* → SiH3SiH* + SiH3*", "times": "2/3", "rev-vdW-DF2": [-0.3, 0.5, 6.7, 7.6, 8.2], "r²SCAN+rVV10": [-0.39, 0.56, 6.1, 7.1, 7.8], "optB88-vdW": [-0.22, 0.62, 5.4, 6.6, 7.3], "RPBE": [-0.21, 0.68, 4.7, 6.0, 6.9], "bonds_at_the_saddle": "Si–Si 2.51 Å", "log10_prefactor": 12.0}, {"step": "SiH3SiH* → SiH3* + SiH*", "times": "2/3", "rev-vdW-DF2": [-0.28, 0.31, 9.7, 10.2, 10.6], "r²SCAN+rVV10": [-0.32, 0.31, 9.7, 10.2, 10.6], "optB88-vdW": [-0.3, 0.33, 9.4, 10.0, 10.4], "RPBE": [-0.22, 0.33, 9.4, 10.0, 10.4], "bonds_at_the_saddle": "Si–Si 2.67 Å", "log10_prefactor": 12.9}, {"step": "SiH3* → SiH2* + H*", "times": "4/3", "rev-vdW-DF2": [0.04, 0.74, 4.7, 6.0, 6.9], "r²SCAN+rVV10": [-0.04, 0.82, 3.8, 5.2, 6.3], "optB88-vdW": [0.12, 0.84, 3.6, 5.1, 6.1], "RPBE": [0.11, 0.83, 3.7, 5.1, 6.2], "bonds_at_the_saddle": "Si–H 1.59 Å", "log10_prefactor": 12.5}, {"step": "SiH2* → SiH* + H*", "times": "4/3", "rev-vdW-DF2": [-0.1, 0.39, 9.5, 10.1, 10.5], "r²SCAN+rVV10": [-0.14, 0.42, 9.1, 9.8, 10.3], "optB88-vdW": [-0.12, 0.42, 9.2, 9.9, 10.3], "RPBE": [-0.13, 0.37, 9.7, 10.3, 10.7], "bonds_at_the_saddle": "Si–H 1.98 Å", "log10_prefactor": 13.5}, {"step": "SiH* → Si* + H*", "times": "2", "note": "Its lowest proposed path only rose, with no saddle, so the barrier is a lower bound for that path.", "rev-vdW-DF2": [-0.28, 0.14, 11.8, 12.0, 12.2], "r²SCAN+rVV10": [-0.3, 0.19, 11.3, 11.6, 11.8], "optB88-vdW": [-0.32, 0.14, 11.8, 12.0, 12.2], "RPBE": [-0.33, 0.14, 11.8, 12.0, 12.1], "log10_prefactor": 13.2}, {"step": "NiSi(s) + Si* → NiSi2(s)", "reaction_energy_eV": {"rev-vdW-DF2": -0.1, "r²SCAN+rVV10": -0.3, "optB88-vdW": 0.01, "RPBE": -0.04}}, {"step": "2 H* → H2*", "times": "5/3", "rev-vdW-DF2": [0.52, 1.32, 0.0, 2.3, 3.9], "r²SCAN+rVV10": [0.79, 1.58, -2.8, 0.0, 1.9], "optB88-vdW": [0.54, 1.36, -0.5, 1.9, 3.5], "RPBE": [0.45, 1.36, -0.5, 1.9, 3.5], "bonds_at_the_saddle": "H–H 1.08 Å", "log10_prefactor": 13.9}, {"step": "H2* → H2(g)", "times": "5/3", "rev-vdW-DF2": [0.05, 0.05, 11.3, 11.2, 11.1], "r²SCAN+rVV10": [0.04, 0.04, 11.4, 11.3, 11.2], "optB88-vdW": [0.06, 0.06, 11.1, 11.1, 11.0], "RPBE": [-0.02, 0.0, 12.0, 11.8, 11.6], "log10_prefactor": 11.6}]}]}, "competing_reactions": {"fastest_steps_of_each_reactant_and_ligand": {"Ni(CH2CHCH2)2*": [{"step": "Ni(CH2CHCH2)2* → Ni(CH2CHCH2)* + CH2CHCH2*", "values": "as above"}, {"step": "Ni(CH2CHCH2)2* + H* → Ni(CH2CHCH2)* + CH3CHCH2*", "note": "Its top is the highest of several saddles.", "rev-vdW-DF2": [-0.73, 0.65, 6.2, 7.5, 8.5], "r²SCAN+rVV10": [-0.71, 0.81, 4.5, 6.2, 7.3], "optB88-vdW": [-0.62, 0.68, 5.9, 7.3, 8.3], "RPBE": [-0.85, 0.54, 7.4, 8.5, 9.3], "bonds_at_the_saddle": "Ni–C 2.75 Å, C–H 1.10 Å", "log10_prefactor": 13.3}, {"step": "Ni(CH2CHCH2)2* → Ni(CH2CHCH2)(CH2CHCH)* + H*", "rev-vdW-DF2": [0.16, 1.34, 0.5, 2.6, 4.2], "r²SCAN+rVV10": [-0.01, 1.38, 0.0, 2.3, 3.9], "optB88-vdW": [0.17, 1.38, 0.1, 2.3, 3.9], "RPBE": [0.18, 1.41, -0.3, 2.0, 3.7], "bonds_at_the_saddle": "C–H 1.62 Å", "log10_prefactor": 14.5}, {"step": "Ni(CH2CHCH2)2* → Ni(CH2CHCH2)2(g)", "rev-vdW-DF2": [2.9, 2.9, -12.0, -6.8, -3.1], "r²SCAN+rVV10": [3.17, 3.17, -14.9, -9.2, -5.2], "optB88-vdW": [2.99, 2.99, -12.9, -7.6, -3.8], "RPBE": [1.52, 1.52, 2.7, 5.3, 7.2], "log10_prefactor": 18.7}], "Si3H8*": [{"step": "Si3H8* → Si3H8(g)", "rev-vdW-DF2": [0.53, 0.53, 11.4, 12.2, 12.8], "r²SCAN+rVV10": [0.51, 0.51, 11.7, 12.4, 12.9], "optB88-vdW": [0.64, 0.64, 10.3, 11.3, 12.0], "RPBE": [-0.29, 0.0, 13.0, 13.1, 13.1], "log10_prefactor": 16.9}, {"step": "Si3H8* → SiH3SiHSiH3* + H*", "values": "as above"}, {"step": "Si3H8* → SiH3SiH2SiH2* + H*", "rev-vdW-DF2": [-0.71, 0.74, 4.8, 6.1, 7.0], "r²SCAN+rVV10": [-0.94, 0.71, 5.2, 6.4, 7.3], "optB88-vdW": [-0.7, 0.82, 4.0, 5.4, 6.4], "RPBE": [-0.65, 0.87, 3.5, 5.0, 6.0], "bonds_at_the_saddle": "Si–H 1.70 Å", "log10_prefactor": 12.6}], "CH2CHCH2*": [{"step": "CH2CHCH2* → CH2CCH2* + H*", "rev-vdW-DF2": [0.18, 1.29, 1.3, 3.5, 5.0], "r²SCAN+rVV10": [0.05, 1.21, 2.2, 4.2, 5.6], "optB88-vdW": [0.23, 1.4, 0.1, 2.5, 4.2], "RPBE": [0.29, 1.42, 0.0, 2.4, 4.1], "bonds_at_the_saddle": "C–H 1.73 Å", "log10_prefactor": 14.8}, {"step": "CH2CHCH2* → CH2CHCH* + H*", "rev-vdW-DF2": [0.25, 1.54, -0.6, 2.0, 3.8], "r²SCAN+rVV10": [0.1, 1.57, -0.9, 1.8, 3.6], "optB88-vdW": [0.21, 1.61, -1.3, 1.4, 3.4], "RPBE": [0.17, 1.52, -0.4, 2.2, 4.0], "bonds_at_the_saddle": "C–H 1.41 Å", "log10_prefactor": 15.5}, {"step": "CH2CHCH2* → CH2CH* + CH2*", "rev-vdW-DF2": [0.81, 1.84, -5.0, -1.7, 0.7], "r²SCAN+rVV10": [0.8, 1.83, -4.9, -1.6, 0.8], "optB88-vdW": [0.77, 1.86, -5.1, -1.8, 0.6], "RPBE": [0.71, 1.95, -6.0, -2.5, 0.0], "bonds_at_the_saddle": "C–C 2.54 Å", "log10_prefactor": 14.6}]}, "the_precursor_alone": {"about": "One dose and purge of the precursor on the clean face at 400 °C, in rev-vdW-DF2's simulation.", "gases_given_off_less_taken_up_per_nm2": {"CH2CCH2(g)": 820, "Ni(CH2CHCH2)2(g)": -820, "CH3CHCH2(g)": 820, "H2(g)": 0.18, "C2H2(g)": 0.05, "CH3(g)": 0.023, "C2H4(g)": 0.011}, "left_on_each_nm2": {"Ni*": 16}, "one_of_its_routes": "Ni(CH2CHCH2)2(g) → Ni(s) + CH3CHCH2(g) + CH2CCH2(g)", "steps": [{"step": "Ni(CH2CHCH2)2(g) → Ni(CH2CHCH2)2*", "values": "as above"}, {"step": "Ni(CH2CHCH2)2* → Ni(CH2CHCH2)* + CH2CHCH2*", "values": "as above"}, {"step": "Ni(CH2CHCH2)* → Ni(CH2CCH2)* + H*", "rev-vdW-DF2": [0.79, 1.73, -3.0, -0.1, 2.0], "r²SCAN+rVV10": [0.78, 1.83, -4.1, -1.0, 1.3], "optB88-vdW": [0.77, 1.74, -3.1, -0.1, 2.0], "RPBE": [0.88, 1.71, -2.7, 0.2, 2.2], "bonds_at_the_saddle": "C–H 2.04 Å", "log10_prefactor": 15.2}, {"step": "Ni(CH2CCH2)* → Ni* + CH2CCH2*", "rev-vdW-DF2": [-0.34, 0.27, 9.9, 10.4, 10.8], "r²SCAN+rVV10": [-0.42, 0.31, 9.5, 10.1, 10.5], "optB88-vdW": [-0.3, 0.21, 10.6, 11.0, 11.3], "RPBE": [-0.29, 0.14, 11.4, 11.6, 11.8], "bonds_at_the_saddle": "Ni–C 2.88 Å", "log10_prefactor": 12.8}, {"step": "CH2CHCH2* + H* → CH3CHCH2*", "values": "as above"}, {"step": "CH3CHCH2* → CH3CHCH2(g)", "values": "as above"}, {"step": "CH2CCH2* → CH2CCH2(g)", "rev-vdW-DF2": [2.04, 2.04, -2.7, 0.9, 3.5], "r²SCAN+rVV10": [2.32, 2.32, -5.7, -1.5, 1.4], "optB88-vdW": [1.99, 1.99, -2.1, 1.4, 3.9], "RPBE": [1.17, 1.17, 6.5, 8.6, 10.0], "log10_prefactor": 18.9}, {"step": "Ni* → Ni(s)", "values": "as above"}]}, "by_thermodynamics": {"about": "Each reactant's most favourable overall reaction by itself or with the film, whatever its rate, among the calculated solids and this network's gases, by rev-vdW-DF2's free energy at 300 °C.", "Ni(CH2CHCH2)2": {"reaction": "7 NiSi2(s) + Ni(CH2CHCH2)2(g) → 8 NiSi(s) + 6 SiC(s) + 5 H2(g)", "electronic energy, and free energy at 200, 300 and 400 °C with each gas at 1 bar, in eV": {"rev-vdW-DF2": [-5.51, -8.08, -8.41, -8.75], "r²SCAN+rVV10": [-5.16, -7.73, -8.06, -8.4], "optB88-vdW": [-6.1, -8.66, -8.99, -9.33], "RPBE": [-2.98, -5.55, -5.88, -6.22]}, "agreement": "The functionals agree on the sign at 300 °C, where they differ by up to 3.11 eV, or 40% of its mean size."}, "Si3H8": {"reaction": "Si3H8(g) → 3 Si(s) + 4 H2(g)", "electronic energy, and free energy at 200, 300 and 400 °C with each gas at 1 bar, in eV": {"rev-vdW-DF2": [-0.87, -2.29, -2.55, -2.82], "r²SCAN+rVV10": [-0.72, -2.15, -2.41, -2.68], "optB88-vdW": [-0.78, -2.2, -2.47, -2.74], "RPBE": [-0.21, -1.63, -1.89, -2.16]}, "agreement": "The functionals agree on the sign at 300 °C, where they differ by up to 0.66 eV, or 28% of its mean size."}}, "decomposition_in_the_gas": {"method": "Single points in Gaussian bases in our DFT code, on PBE0-D3(BJ) structures, for the single steps that a search with the learned potential OrbMol-v2 found likeliest. Saddles have transition-state theory's rates, and bonds that break without one a ceiling, from rejoining at every collision. The rates are for 10 Pa of the vapour in 100 Pa of N2, and are forward ones alone, so less is lost where the products rejoin. Surfaces, chains and routes of several steps aren't counted, and can be far faster. Against 5 measured rates of silanes' and aluminium alkyls' eliminations at high pressure, the rates were off by a mean factor of 18.1 in ωB97M-V, 19.8 in PBE0-D3(BJ) and 86.0 in r²SCAN-D4. As free-energy barriers, in ωB97M-V, 8 differences between them of over 0.2 eV (0.68 on average) were 29% off, and 100% had the right sign. So ωB97M-V missed our pass mark (tenfold, with differences under 50% off and 85% right in sign). No transition metal's rate was checked, nor the slowing at low pressure. These rates aren't in the simulation.", "Ni(CH2CHCH2)2": {"fastest_at_400_°C": "Ni(CH2CHCH2)2 → Ni + CH2CHCH2CH2CHCH2", "doubts": ["Some of these results are doubtful; see the notes after them."], "log10 of a ceiling on the calculated channels' forward rate per second at 200, 300 and 400 °C": {"ωB97M-V": [-9.1, -4.5, -1.2], "PBE0-D3(BJ)": [-11.0, -6.0, -2.5], "r²SCAN-D4": [-18.6, -11.8, -7.0], "ωB97M(2)": [-25.7, -17.7, -12.1], "CCSD(T)": [-18.4, -12.1, -7.7]}, "notes_on_the_results": {"doubts": ["The fastest channel, Ni(CH2CHCH2)2 → Ni + CH2CHCH2CH2CHCH2, needs a change of spin, so its real rate may be lower by many powers of ten.", "ωB97M-V's energy of Ni(CH2CHCH2)2 → Ni + CH2CHCH2CH2CHCH2 is 84 kJ/mol below CCSD(T)'s 334 (both electronic), so the main value is unsure.", "The energy of Ni(CH2CHCH2)2 → Ni + CH2CHCH2CH2CHCH2 by ωB97M(2) lies 66 kJ/mol outside the other functionals' 250 to 357 (all electronic). Either side may be wrong."]}}, "Si3H8": {"fastest_at_400_°C": "Si3H8 → SiH3SiH + SiH4", "log10 of a ceiling on the calculated channels' forward rate per second at 200, 300 and 400 °C": {"ωB97M-V": [-6.4, -2.3, 0.6], "PBE0-D3(BJ)": [-8.8, -4.2, -1.2], "r²SCAN-D4": [-8.9, -4.2, -1.1], "ωB97M(2)": [-6.9, -2.7, 0.2], "CCSD(T)": [-7.0, -2.7, 0.2]}}}}, "simulated_growth": {"about": "Simulated every 25 °C. Growth is the metal's atoms a nm² in the last cycle, and counts from 0.15. It's unlimited, as in chemical vapour deposition, if it's over 30 or if a dose of the precursor by itself still deposits over a quarter as much after 200 to 1,900 s of it, on the shared steps, which lack any traps or routes that this cycle's add. That deposit may then still be changing, by tenfold or more. What one reactant deposits otherwise is named at about that share, and etching is a net loss of the metal. Such rates assume an endless supply of gas. Self-limited growth needn't be saturated, since the cycle may clear the residues that stop a reactant by itself. A window is where growth is self-limited, the metal's share of the deposit is within 9 at.% of the film's, the precursor doesn't go on depositing with its residues, and no foreign solid is named. One is named only if it's favoured at the end of every dose (in unlimited growth, of the precursor's), among the elements and the incomplete set of compounds, nearly all binary, that were calculated. The face also has to hold over one atom a nm² of each of its foreign elements, even if only in whole ligands, so a solid may be favoured within a window too. Of several, the one that gains most for each of its atoms is named, though another may be more stable. Where the cycles swing, and no solid passes that test in all of them, one that passes it in over half of them is named. All four functionals put every checked deposition from a halide, a carbonyl or RuO4 too far uphill, by about half of its enthalpy's mean size, so a lack of growth, or etching, may be false even where they agree.", "doubt": "Any metal from the precursor by itself grows at this compound face's rates, though it would soon cover the face, so such growth may be false. The precursor's carbon has no sink in the model's main runs, so any that stays shuts the face, and limits the growth by assumption. A lack of deposition by the precursor alone, or a window's upper end, is therefore no sign that it's stable. In the other limit, if its carbon can also become graphite with no barrier, which may be too easy, the precursor alone first goes on depositing at 250 °C in rev-vdW-DF2. Only bare C atoms and chains become graphite, so any other fragments can jam the face, and delay that by over 100 K. At 225 °C in RPBE, where no growth is given, Ni starts to deposit within 200 more cycles, though perhaps not as the pure film. A functional was run so long at one temperature at most, so growth may start late at others too. At 225 °C in r²SCAN+rVV10 the cycles don't settle, but swing, and their mean is given. Such swings need the model's uniform layer, and may not be real. In rev-vdW-DF2 at 100 to 350 °C a dose converts or removes nearly all of the main solid in the one layer within reach, so with a deeper reach it might go on. Near or below the simulated amounts of Ni* and CH2CHCH2*, DFT's layers rebuild the face or react, so their saturation is unsure, and a real face may go on reacting.", "rev-vdW-DF2": {"outcomes": {"50 to 75 °C": "no growth of NiSi2", "100 °C": "self-limited growth, off the film's composition; a dose converts or removes nearly all of the main solid within reach, so the amounts may depend on that assumed depth", "125 to 150 °C": "self-limited growth; a dose converts or removes nearly all of the main solid within reach, so the amounts may depend on that assumed depth", "175 to 350 °C": "unlimited growth, with solid C favoured; a dose converts or removes nearly all of the main solid within reach, so the amounts may depend on that assumed depth", "375 to 425 °C": "unlimited growth, with solid C favoured", "450 to 650 °C": "unlimited growth, off the film's composition, with solid C favoured"}, "°C": [100, 150, 200, 250, 300, 350, 400], "Ni in a cycle": [11, 18, 47, 58, 75, 120, 810], "Si in a cycle": [12, 36, 94, 120, 150, 250, 1600], "Ni from the precursor alone, with no sink for its carbon": [0.013, 0.018, 0.018, 0.42, 8.0, 89, 800], "Ni from the precursor alone, if its residues can form solids, and its carbon graphite, with no barrier": [0.013, 0.018, 0.018, 0.42, 8.0, 89, 800], "still_changing_in_the_last_cycle": "75 °C", "C left in broken ligands by its first dose": [9.4, 0.98, 3.1, 1.8, 0.13, 0, 0], "at_75_°C_where_the_cycles_give_no_growth": {"left_on_each_nm2": {"SiCH2CHCH2*": 3.1, "Ni(CH2CHCH2)*": 2.6, "CH2CHCH2*": 1.4}, "most_limiting_step": "CH2CHCH2* → CH2CCH2* + H*, in the dose and purge of Si3H8. Its barrier on the bare face is 1.29 eV. Made ten times faster both ways, it raises the growth a few cycles later from 0.038 to 11, the most of 14 tried that pile up no residue. Over the last 20 of 200 more cycles the mean growth is 10 with that haste, and 0.071 without."}}, "r²SCAN+rVV10": {"outcomes": {"50 °C": "no growth of NiSi2", "75 to 100 °C": "self-limited growth, off the film's composition", "125 to 175 °C": "self-limited growth, off the film's composition; a dose converts or removes nearly all of the main solid within reach, so the amounts may depend on that assumed depth", "200 to 225 °C": "self-limited growth; a dose converts or removes nearly all of the main solid within reach, so the amounts may depend on that assumed depth", "250 to 400 °C": "unlimited growth, with solid C favoured; a dose converts or removes nearly all of the main solid within reach, so the amounts may depend on that assumed depth", "425 to 450 °C": "unlimited growth, with solid C favoured", "475 to 650 °C": "unlimited growth, off the film's composition, with solid C favoured"}, "°C": [100, 150, 200, 250, 300, 350, 400], "Ni in a cycle": [5.7, 9.8, 15, 52, 80, 120, 310], "Si in a cycle": [4.3, 8.8, 24, 100, 160, 240, 620], "Ni from the precursor alone, with no sink for its carbon": [0, 0.006, 0.017, 0.49, 5.0, 40, 250], "Ni from the precursor alone, if its residues can form solids, and its carbon graphite, with no barrier": [0, 0.006, 0.017, 0.49, 5.0, 40, 250], "still_changing_in_the_last_cycle": "50 °C", "earlier_cycles_that_did_grow_where_the_last_doesn't,_if_ten_or_more": {"50 °C": 13}, "where_the_layer_swings_from_cycle_to_cycle_so_that_the_last_ones'_mean_is_given": "225 °C", "C left in broken ligands by its first dose": [11, 9.3, 7.3, 0.61, 0.51, 0.8, 0.36], "at_50_°C_where_the_cycles_give_no_growth": {"left_on_each_nm2": {"SiCH2CHCH2*": 3.1, "Ni(CH2CHCH2)*": 2.3, "CH2CHCH2*": 2.2}, "most_limiting_step": "None was confirmed. Making CH2CHCH2* → CH2CCH2* + H* ten times faster both ways raises the growth a few cycles later from 0.00076 to 0.0045, the most of 7 tried that pile up no residue, but that gain fades. Over the last 20 of 200 more cycles the mean growth is 0.00024 with that haste, and 0.0001 without. No other step was followed so long."}}, "optB88-vdW": {"outcomes": {"50 to 100 °C": "no growth of NiSi2", "125 °C": "self-limited growth, off the film's composition; a dose converts or removes nearly all of the main solid within reach, so the amounts may depend on that assumed depth", "150 °C": "self-limited growth; a dose converts or removes nearly all of the main solid within reach, so the amounts may depend on that assumed depth", "175 °C": "self-limited growth, with solid SiC favoured", "200 °C": "self-limited growth, with solid SiC favoured; a dose converts or removes nearly all of the main solid within reach, so the amounts may depend on that assumed depth", "225 to 325 °C": "unlimited growth, with solid C favoured; a dose converts or removes nearly all of the main solid within reach, so the amounts may depend on that assumed depth", "350 to 425 °C": "unlimited growth, with solid C favoured", "450 to 650 °C": "unlimited growth, off the film's composition, with solid C favoured"}, "°C": [100, 150, 200, 250, 300, 350, 400], "Ni in a cycle": [0.13, 9.5, 25, 53, 66, 70, 62], "Si in a cycle": [0.071, 14, 50, 110, 130, 140, 120], "Ni from the precursor alone, with no sink for its carbon": [0.021, 0.019, 0.015, 0.63, 0.3, 73, 410], "Ni from the precursor alone, if its residues can form solids, and its carbon graphite, with no barrier": [0.021, 0.019, 0.015, 0.63, 0.3, 74, 420], "still_changing_in_the_last_cycle": "100 °C", "C left in broken ligands by its first dose": [9.4, 9.5, 3.7, 5.2, 6.7, 2.4, 0.13], "at_100_°C_where_the_cycles_give_no_growth": {"left_on_each_nm2": {"CH2CHCH2*": 4.6, "SiCH2CHCH2*": 3.1, "Ni(CH2CHCH2)*": 0.53}, "most_limiting_step": "CH2CHCH2* → CH2CCH2* + H*, in the dose and purge of Si3H8. Its barrier on the bare face is 1.40 eV. Made ten times faster both ways, it raises the growth a few cycles later from 0.14 to 13, the most of 15 tried that pile up no residue. Over the last 20 of 200 more cycles the mean growth is 13 with that haste, and 0.14 without."}}, "RPBE": {"outcomes": {"50 to 100 °C": "no growth of NiSi2", "125 to 225 °C": "no growth of NiSi2, with solid C favoured", "250 to 325 °C": "unlimited growth, off the film's composition, with solid C favoured", "350 to 650 °C": "unlimited growth, off the film's composition"}, "°C": [100, 150, 200, 250, 300, 350, 400], "Ni in a cycle": [0, 0, 0.039, 2.2, 12, 140, 1200], "Si in a cycle": [0, 0, 0, 0, 0, 0, 0], "Ni from the precursor alone, with no sink for its carbon": [0, 0.023, 0.029, 1.4, 12, 140, 1200], "Ni from the precursor alone, if its residues can form solids, and its carbon graphite, with no barrier": [0, 0.023, 0.029, 1.4, 12, 140, 1200], "still_changing_in_the_last_cycle": "125 to 150 and 200 °C", "earlier_cycles_that_did_grow_where_the_last_doesn't,_if_ten_or_more": {"225 °C": 26}, "C left in broken ligands by its first dose": [9.4, 6.4, 1.7, 4.7, 7.1, 8.9, 0], "at_225_°C_where_the_cycles_give_no_growth": {"left_on_each_nm2": {"Ni*": 8.5, "CH2CHCH*": 2.2, "Ni(CH2CHCH2)*": 0.47}, "Ni in a cycle, as the mean of the last 20 of 200 more": 0.76, "most_limiting_step": "Ni(CH2CHCH2)* → Ni(CH2CCH2)* + H*, in the dose and purge of Si3H8. Its barrier on the bare face is 1.71 eV. Made ten times faster both ways, it raises the growth a few cycles later from 0.0035 to 1.1, the most of 7 tried that pile up no residue. Over the last 20 of 200 more cycles the mean growth is 2.8 with that haste, and 0.76 without."}}, "rev-vdW-DF2, if every adsorbate crowds every other": {"50 to 150 °C": "no growth of NiSi2", "175 to 200 °C": "self-limited growth", "225 °C": "no growth of NiSi2", "250 °C": "unlimited growth, with solid C favoured", "275 °C": "unlimited growth, with solid C favoured; a dose converts or removes nearly all of the main solid within reach, so the amounts may depend on that assumed depth", "300 °C": "self-limited growth, off the film's composition, with solid C favoured; a dose converts or removes nearly all of the main solid within reach, so the amounts may depend on that assumed depth", "325 °C": "unlimited growth, with solid C favoured; a dose converts or removes nearly all of the main solid within reach, so the amounts may depend on that assumed depth", "350 to 400 °C": "unlimited growth, off the film's composition, with solid C favoured", "425 to 650 °C": "unlimited growth, off the film's composition"}}, "one_simulated_cycle": {"about": "Cycle 100 of rev-vdW-DF2's simulation at 150 °C, on each nm². Only the largest amounts are given.", "doses": [{"dose": "Ni(CH2CHCH2)2", "gases_given_off_less_taken_up": {"CH3CHCH2(g)": 20, "Ni(CH2CHCH2)2(g)": -18, "CH2CCH2(g)": 12}, "left_after_its_purge": {"Ni(CH2CHCH2)*": 2.9, "CH2CHCH2*": 0.46, "CH2CCH2*": 0.13, "SiCH2CHCH2*": 0.13, "CH3CH2CH2*": 0.084, "CH2CHCH*": 0.082}, "change_in_solids": {"NiSi(s)": 15, "NiSi2(s)": -5.0, "Ni2Si(s)": 2.1, "Ni3Si2(s)": 0.28}}, {"dose": "Si3H8", "gases_given_off_less_taken_up": {"H2(g)": 42, "Si3H8(g)": -12, "CH3CHCH2(g)": 3.6}, "left_after_its_purge": {"H*": 7.8, "Si*": 7.4, "SiH2SiH2*": 0.14, "CH3CH2CH2*": 0.085, "SiH*": 0.071, "SiH3*": 0.066}, "change_in_solids": {"NiSi2(s)": 23, "NiSi(s)": -15, "Ni2Si(s)": -2.1, "Ni3Si2(s)": -0.28}}]}, "simulated_window_up_to_400_°C": {"rev-vdW-DF2": "125 to 150 °C", "r²SCAN+rVV10": "200 to 225 °C", "optB88-vdW": "150 °C", "RPBE": "none", "agreement": "The functionals disagree on whether there is one.", "rev-vdW-DF2, if every adsorbate crowds every other": "175 to 200 °C", "what the precursor's own deposition leaves of each window if its carbon can also become graphite with no barrier": {"rev-vdW-DF2": "125 to 150 °C", "r²SCAN+rVV10": "200 to 225 °C", "optB88-vdW": "150 °C"}, "self-limited growth, without the window's other conditions": {"rev-vdW-DF2": "100 to 150 °C", "r²SCAN+rVV10": "75 to 225 °C", "optB88-vdW": "125 to 200 °C", "RPBE": "none"}}}